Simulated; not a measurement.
{"property": "hyperfine couplings of a paramagnetic defect, as ESR and ENDOR would see them", "host": "4H-SiC", "formula": "SiC", "defect": "Mg on a site of Si next to an interstitial C", "symbol": "Mg_Si–C_i", "charge": 1, "spin_S": "1/2", "lies_on": "the quasi-cubic site of Si", "method": "Every coupling is calculated by DFT, and not measured, in the plane-wave PAW program VASP 6.6.1 (a patched build), with the tensors as in Szász, Hornos, Marsman and Gali (Phys. Rev. B 88, 075202). Each is under its method's name: the screened hybrid HSE06; DD-PBE0, an unscreened hybrid with a share of 1/ε∞ = 0.151 of exact exchange (with ε∞ from r²SCAN in our DFT code); the meta-GGA r²SCAN; or the GGA PBEsol. With less exact exchange a trapped carrier tends to spread further. The cell has 160 sites, on r²SCAN's lattice from our DFT code, with the Γ point alone, a cutoff of 405 eV and the PAW files C, Mg_pv and Si_GW. The starting structure and the spin came from an earlier search over sites, shapes and spins, in r²SCAN and HSE06 in our DFT code. HSE06 relaxed it at that spin, aiming at forces under 0.05 eV/Å. Each method was then made self-consistent at that one structure and spin, from HSE06's orbitals. To show the one k-point's error, which is probably smaller in the hybrids, PBEsol was also run on a 2×2×2 Monkhorst–Pack mesh. The contact term includes VASP's perturbative term for the core's polarisation at C, which VASP finds with a GGA's potential in every method. It leaves out the frozen core's polarisation at Mg and Si. The calculation is scalar-relativistic, with no spin–orbit coupling, and so has no g shift and no orbital term. It has no vibrations either. Nuclear spins, moments and abundances are from EasySpin's table, after Stone (IAEA INDC(NDS)-0658 and 0650).", "lab_check": "For nuclei other than transition-metal guests' own, the method passed its check against 73 measured couplings of 45 centres: HSE06's median error in a coupling's size was 7%, with 65 within 30%. DD-PBE0's was 7%, r²SCAN's 10% and PBEsol's 19%. HSE06's median error in 16 measured quadrupole couplings' sizes was 8%, and 58 of 71 centres had the point group of their source's model. Signs weren't checked, and many of the measured values were read from abstracts or from others' tables. Another 8 measured centres have no finished calculation.", "known_error": "In tests in HSE06 on a few centres, the largest coupling of the atom with the most spin changed by up to 7% in a cell twice as large (5 centres, in SiC, AlN, Si₃N₄ and HfO₂), by up to 3% with a higher cutoff and finer grids (9 centres), and by under 1% when relaxed further (10). In the first two of those tests, weaker couplings changed by up to 11% and 6%. All of those were at the Γ point. For five more centres in smaller cells of InGaZnO₄, In₂O₃ and ZnO, three of them at a mean-value point, the higher cutoff and finer grids changed none by over 4%. In narrower gaps the spin reaches further, and the errors are larger: for Se⁺ in Si, in PBEsol, 512 sites on a mesh changed the nearest Si's coupling by about 20%, and a weaker one by over a factor of two. Each PAW file was tested on a few small radicals or free ions, against all-electron X2C in PySCF in the same functional, with the coupling's operator by our own code. Each isotope below has VASP's error in a for the worst test with s-like spin, and for the worst with pure p or d spin, whose a comes from polarisation alone, where there was such a test. Those errors are percentages of the all-electron HSE06 value, and a positive one lies on the side away from zero. With p or d spin, much of r²SCAN's and PBEsol's difference from HSE06 in a is this error in the core's treatment, so b and the atoms' spins compare the functionals more fairly. The field gradients weren't tested in that way. Quadrupole couplings of B, Zn, Ga, Ge and In may be somewhat off. Searching 61 defects again, with three times the random moves, found a lower state at 7 of their 183 stable charges (4%).", "definitions": "Couplings are for H = S·A·I, with the state's whole spin S, and include the sign of the isotope's magnetic moment. The isotropic part a is the contact term. The axial part b is half of the dipolar principal value of largest size, so an axial tensor has a + 2b along its axis and a − b across it. At g = 2, 28.0 MHz splits a line by 1 mT. Vzz is the electric field gradient's principal value of largest size, and η is |Vxx − Vyy|/|Vzz|. In the methods other than HSE06, b and Vzz are from the principal values whose axes lie nearest to HSE06's. An atom's spin is the net spin, in electrons, of all the space that is nearer to it than to any other atom, so a vacancy's is shared among its neighbours. The parts by angular momentum are those within its PAW sphere, which misses much of a diffuse orbital and can take in some of a neighbour's. Places are in Å from the defect's middle. They and the axes are in the Cartesian frame of the primitive cell below. A small v is a vacancy.", "structure_in_HSE06": {"in_words": "One Mg lies between the sites, with 5 C at 1.89 to 2.11 Å and 3 Si at 2.32 to 2.55 Å. One C lies 0.90 Å from a 4-fold site of Si, with 3 C at 1.52 to 1.66 Å and 1 Mg at 1.91 Å. Those two atoms are 1.91 Å apart.", "atoms_as_element_x_y_z_spin": ["Mg 0.54 0.31 -0.73 0.02", "C -0.54 -0.31 0.73 0.53", "C 0.04 0.03 2.09 0.06", "C -1.38 0.82 -0.15 0.03", "C 0.02 -1.61 -0.15 0.03", "C 2.16 1.25 -0.53 0.00", "C 0.21 0.12 -2.80 0.00", "Si 1.97 1.14 -2.35 0.00", "Si -1.47 -0.85 2.86 0.04", "Si -3.01 0.03 0.35 0.02", "Si -1.48 -2.62 0.35 0.02", "Si 0.11 -1.71 -2.22 0.01", "Si -1.42 0.95 -2.22 0.01"]}, "spin_on_all_atoms_by_element": {"HSE06": {"C": 0.79, "Mg": 0.02, "Si": 0.18}, "DD-PBE0": {"C": 0.79, "Mg": 0.02, "Si": 0.19}, "r²SCAN": {"C": 0.8, "Mg": 0.02, "Si": 0.18}, "PBEsol": {"C": 0.77, "Mg": 0.02, "Si": 0.21}, "PBEsol on the mesh": {"C": 0.77, "Mg": 0.02, "Si": 0.21}}, "isotopes": {"¹³C": {"I": "1/2", "γ/2π_MHz/T": 10.708, "natural_abundance_percent": 1.07, "tests_on_radicals": {"with s-like spin": {"all_electron_a_in_HSE06_MHz": 288, "VASP's_error_percent": {"HSE06": 1, "r²SCAN": 9, "PBEsol": 5}}, "with pure p spin": {"all_electron_a_in_HSE06_MHz": 83.2, "VASP's_error_percent": {"HSE06": 5, "r²SCAN": 40, "PBEsol": 19}}, "VASP's_error_in_b_in_HSE06_percent": 3}}, "²⁵Mg": {"I": "5/2", "γ/2π_MHz/T": -2.608, "Q_barn": 0.199, "natural_abundance_percent": 10.0, "tests_on_radicals": {"with s-like spin": {"all_electron_a_in_HSE06_MHz": -177, "VASP's_error_percent": {"HSE06": 0, "r²SCAN": -6, "PBEsol": 0}}, "VASP's_error_in_b_in_HSE06_percent": 1}}, "²⁹Si": {"I": "1/2", "γ/2π_MHz/T": -8.465, "natural_abundance_percent": 4.6832, "tests_on_radicals": {"with s-like spin": {"all_electron_a_in_HSE06_MHz": -416, "VASP's_error_percent": {"HSE06": 1, "r²SCAN": -5, "PBEsol": 2}}, "with pure p spin": {"all_electron_a_in_HSE06_MHz": -145, "VASP's_error_percent": {"HSE06": 3, "r²SCAN": -15, "PBEsol": 8}}, "VASP's_error_in_b_in_HSE06_percent": -1}}}, "about_the_shells": "No symmetry was imposed on the runs. The approximate point group has those of the crystal's operations that keep the nearby atoms within 0.07 Å (0.2 Å in a flexible network, if its bonds match), and the main spins and their couplings within 15%, in HSE06 or on a mesh if one was run. Spins and tensors are averaged over it, since the supercell and its k-point often have less symmetry than the defect. Where they split like nuclei by more than that, the group found is too low. A shell is the nuclei of one element that lie about as far from the defect's middle and whose principal values match within about 5% of the largest, by symmetry or by chance. Its values are their mean, and its place, neighbours and axis are those of one of them. Only the defect's own atoms, those with the most spin and the most strongly coupled are given, and none that lies nearly as close to the defect's image in the next cell. The values are for one frozen structure, whose spin can be gathered on fewer atoms than ESR finds. A real centre that hops or tunnels between like distortions shows their average, and one on another of the host's sites may differ.", "approximate_point_group": "Cs", "shells": [{"nucleus": "¹³C", "count": 1, "role": "the defect's own and the one with the most spin in HSE06", "place_Å": "-0.54 -0.31 0.73", "neighbours": "3 C at 1.52 to 1.66 Å and 1 Mg at 1.91 Å", "spin_on_each_atom": {"HSE06": 0.529, "DD-PBE0": 0.501, "r²SCAN": 0.531, "PBEsol": 0.43, "PBEsol on the mesh": 0.443}, "spin_in_its_sphere_in_HSE06": {"s": 0.036, "p": 0.308}, "isotropic_a_MHz": {"HSE06": 187, "DD-PBE0": 170, "r²SCAN": 227, "PBEsol": 136, "PBEsol on the mesh": 137}, "core's_part_of_a_in_HSE06_MHz": -65.3, "axial_b_MHz": {"HSE06": 56.2, "DD-PBE0": 53.7, "r²SCAN": 58.3, "PBEsol": 45.8, "PBEsol on the mesh": 47.5}, "principal_values_in_HSE06_MHz": [300, 131, 131], "axis_of_b_in_HSE06": "0.81 0.47 -0.34"}, {"nucleus": "²⁵Mg", "count": 1, "role": "the defect's own", "place_Å": "0.54 0.31 -0.73", "from_the_nearest_atom_with_the_most_spin_Å": 1.91, "neighbours": "5 C at 1.89 to 2.11 Å and 3 Si at 2.32 to 2.55 Å", "spin_on_each_atom": {"HSE06": 0.022, "DD-PBE0": 0.022, "r²SCAN": 0.021, "PBEsol": 0.02, "PBEsol on the mesh": 0.021}, "spin_in_its_sphere_in_HSE06": {"s": 0.002, "p": 0.007, "d": 0.008}, "isotropic_a_MHz": {"HSE06": -3.21, "DD-PBE0": -2.99, "r²SCAN": -2.48, "PBEsol": -2.77, "PBEsol on the mesh": -3.59}, "axial_b_MHz": {"HSE06": -1.62, "DD-PBE0": -1.52, "r²SCAN": -1.67, "PBEsol": -1.26, "PBEsol on the mesh": -1.34}, "principal_values_in_HSE06_MHz": [-6.46, -1.61, -1.56], "axis_of_b_in_HSE06": "-0.46 -0.26 0.85", "quadrupole_coupling_eQVzz/h_MHz": {"HSE06": -26.4, "DD-PBE0": -26.0, "r²SCAN": -26.8, "PBEsol": -24.9, "PBEsol on the mesh": -25.0}, "η_in_HSE06": 0.53}, {"nucleus": "²⁹Si", "count": 1, "place_Å": "-1.47 -0.85 2.86", "from_the_nearest_atom_with_the_most_spin_Å": 2.39, "neighbours": "4 C at 1.88 to 1.91 Å", "spin_on_each_atom": {"HSE06": 0.04, "DD-PBE0": 0.041, "r²SCAN": 0.038, "PBEsol": 0.042, "PBEsol on the mesh": 0.043}, "spin_in_its_sphere_in_HSE06": {"s": 0.007, "p": 0.007, "d": 0.012}, "isotropic_a_MHz": {"HSE06": -59.4, "DD-PBE0": -58.0, "r²SCAN": -60.0, "PBEsol": -54.5, "PBEsol on the mesh": -59.1}, "axial_b_MHz": {"HSE06": -4.17, "DD-PBE0": -4.1, "r²SCAN": -4.15, "PBEsol": -3.78, "PBEsol on the mesh": -3.79}, "principal_values_in_HSE06_MHz": [-67.8, -56.4, -54.1], "axis_of_b_in_HSE06": "0.86 0.50 -0.13"}, {"nucleus": "²⁹Si", "count": 2, "place_Å": "-1.48 -2.62 0.35", "from_the_nearest_atom_with_the_most_spin_Å": 2.52, "neighbours": "4 C at 1.87 to 1.88 Å", "spin_on_each_atom": {"HSE06": 0.023, "DD-PBE0": 0.024, "r²SCAN": 0.021, "PBEsol": 0.025, "PBEsol on the mesh": 0.025}, "spin_in_its_sphere_in_HSE06": {"s": 0.005, "p": 0.003, "d": 0.008}, "isotropic_a_MHz": {"HSE06": -43.8, "DD-PBE0": -43.4, "r²SCAN": -44.8, "PBEsol": -42.5, "PBEsol on the mesh": -40.7}, "axial_b_MHz": {"HSE06": -1.92, "DD-PBE0": -1.88, "r²SCAN": -1.98, "PBEsol": -1.7, "PBEsol on the mesh": -1.77}, "principal_values_in_HSE06_MHz": [-47.7, -42.2, -41.6], "axis_of_b_in_HSE06": "0.86 0.31 -0.41"}, {"nucleus": "¹³C", "count": 1, "place_Å": "-1.41 -0.81 4.74", "from_the_nearest_atom_with_the_most_spin_Å": 4.14, "neighbours": "4 Si at 1.88 to 1.89 Å", "spin_on_each_atom": {"HSE06": 0.032, "DD-PBE0": 0.033, "r²SCAN": 0.032, "PBEsol": 0.035, "PBEsol on the mesh": 0.035}, "spin_in_its_sphere_in_HSE06": {"s": 0.003, "p": 0.018}, "isotropic_a_MHz": {"HSE06": 20.1, "DD-PBE0": 19.8, "r²SCAN": 21.9, "PBEsol": 19.5, "PBEsol on the mesh": 21.4}, "core's_part_of_a_in_HSE06_MHz": -3.25, "axial_b_MHz": {"HSE06": 3.36, "DD-PBE0": 3.46, "r²SCAN": 3.43, "PBEsol": 3.62, "PBEsol on the mesh": 3.51}, "principal_values_in_HSE06_MHz": [26.8, 16.9, 16.6], "axis_of_b_in_HSE06": "-0.27 -0.16 0.95"}, {"nucleus": "²⁹Si", "count": 2, "place_Å": "0.13 1.85 2.76", "from_the_nearest_atom_with_the_most_spin_Å": 3.04, "neighbours": "4 C at 1.87 to 1.95 Å", "spin_on_each_atom": {"HSE06": 0.016, "DD-PBE0": 0.016, "r²SCAN": 0.016, "PBEsol": 0.016, "PBEsol on the mesh": 0.017}, "spin_in_its_sphere_in_HSE06": {"s": 0.002, "p": 0.005, "d": 0.002}, "isotropic_a_MHz": {"HSE06": -12.4, "DD-PBE0": -12.0, "r²SCAN": -13.6, "PBEsol": -11.4, "PBEsol on the mesh": -10.8}, "axial_b_MHz": {"HSE06": -2.22, "DD-PBE0": -2.18, "r²SCAN": -2.26, "PBEsol": -1.99, "PBEsol on the mesh": -2.12}, "principal_values_in_HSE06_MHz": [-16.8, -10.5, -9.78], "axis_of_b_in_HSE06": "-0.26 0.90 0.36"}, {"nucleus": "¹³C", "count": 2, "place_Å": "-4.47 0.98 -0.31", "from_the_nearest_atom_with_the_most_spin_Å": 4.27, "neighbours": "4 Si at 1.87 to 1.90 Å", "spin_on_each_atom": {"HSE06": 0.016, "DD-PBE0": 0.016, "r²SCAN": 0.016, "PBEsol": 0.018, "PBEsol on the mesh": 0.019}, "spin_in_its_sphere_in_HSE06": {"s": 0.002, "p": 0.009}, "isotropic_a_MHz": {"HSE06": 11.2, "DD-PBE0": 11.2, "r²SCAN": 12.0, "PBEsol": 11.5, "PBEsol on the mesh": 11.4}, "core's_part_of_a_in_HSE06_MHz": -1.53, "axial_b_MHz": {"HSE06": 1.71, "DD-PBE0": 1.76, "r²SCAN": 1.76, "PBEsol": 1.85, "PBEsol on the mesh": 1.95}, "principal_values_in_HSE06_MHz": [14.6, 9.52, 9.44], "axis_of_b_in_HSE06": "0.91 -0.25 0.32"}, {"nucleus": "¹³C", "count": 1, "place_Å": "0.04 0.03 2.09", "from_the_nearest_atom_with_the_most_spin_Å": 1.52, "neighbours": "1 C at 1.52 Å and 3 Si at 1.91 to 1.95 Å", "spin_on_each_atom": {"HSE06": 0.065, "DD-PBE0": 0.068, "r²SCAN": 0.06, "PBEsol": 0.074, "PBEsol on the mesh": 0.075}, "spin_in_its_sphere_in_HSE06": {"p": 0.023}, "isotropic_a_MHz": {"HSE06": -3.12, "DD-PBE0": -2.03, "r²SCAN": 3.86, "PBEsol": 0.81, "PBEsol on the mesh": 0.41}, "core's_part_of_a_in_HSE06_MHz": -5.36, "axial_b_MHz": {"HSE06": 7.22, "DD-PBE0": 7.29, "r²SCAN": 6.95, "PBEsol": 7.26, "PBEsol on the mesh": 7.37}, "principal_values_in_HSE06_MHz": [11.3, -11.2, -9.46], "axis_of_b_in_HSE06": "0.85 0.49 -0.20"}], "agreement_between_methods": {"about": "Each is against HSE06. The overlap is 1 − Σ|s − s′|/Σ(|s| + |s′|) over all atoms, and is 1 where their spins are the same. The counts and the mean are over the shells above that have a principal value of 5 MHz or more in HSE06, and the mean is of the changes' sizes, in the principal value whose axis lies nearest to that of HSE06's largest.", "DD-PBE0": {"overlap_of_the_atoms'_spins": 0.97, "shells_with_the_same_sign_of_a": "8 of 8", "same_strongest_shell": true, "mean_change_in_the_largest_principal_value_percent": 4}, "r²SCAN": {"overlap_of_the_atoms'_spins": 0.98, "shells_with_the_same_sign_of_a": "7 of 8", "same_strongest_shell": true, "mean_change_in_the_largest_principal_value_percent": 13}, "PBEsol": {"overlap_of_the_atoms'_spins": 0.9, "shells_with_the_same_sign_of_a": "7 of 8", "same_strongest_shell": true, "mean_change_in_the_largest_principal_value_percent": 13}}, "host_crystal": {"space_group": "P6_3mc", "primitive_cell_Å": ["3.0779 0.0000 0.0000", "-1.5390 2.6655 0.0000", "0.0000 0.0000 10.0772"], "supercell_matrix": [[0, 4, 0], [2, -1, -1], [-5, -2, 0]], "nearest_image_Å": 12.3}, "run_times": ["a rough start in PBEsol or PBEsol+U, an HSE06 relaxation, and the couplings in HSE06 and then in the three other methods, and in PBEsol on a mesh, in VASP (161 atoms): 3,185 s on 16 vCPUs (AMD EPYC)."]}